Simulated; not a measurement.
{"formula": "Na2CoGeO4", "space_group": "Pc", "property": "Bader charges", "method": {"name": "r²SCAN+U (U = 2.3 eV on Co), with Bader's analysis of the density", "program": "our DFT code", "known_error": "In our tests on over 100 crystals, our DFT code's and VASP's mean charges of an element differed by 0.01 e in the median, and by about 0.3 e at most, in perchlorates, where our DFT code's match a calculation with all the electrons."}, "notes": ["A Bader charge is not an oxidation state: in a salt it's usually smaller, and in an alloy it also counts how the atoms share the space.", "Our own script averages the atoms' charges, and gives any maximum of the density on a bond between two like atoms of a non-metal or metalloid to those atoms.", "The remaining notes are on the crystal's structure and ground state.", "In our tests on oxides, the gap in r²SCAN with a U missed measured ones by 0.5 eV on average, and was about as often too wide as too narrow.", "r²SCAN+U can choose the wrong magnetic order, or give one to a crystal that really has none."], "caution": "The crystal's structure or ground state is in some doubt; see the notes after the results.", "structure": {"cell": {"a": 5.318, "b": 5.614, "c": 8.913, "beta": 126.6}, "sites": [["Na", "2a", 0, 0.1773, 0], ["Na", "2a", 0.2577, 0.3216, 0.7552], ["Co", "2a", 0.7618, 0.3154, 0.2482], ["Ge", "2a", 0.5208, 0.1834, 0.5024], ["O", "2a", 0.1774, 0.2947, 0.2971], ["O", "2a", 0.4613, 0.1194, 0.0269], ["O", "2a", 0.6357, 0.3431, 0.7049], ["O", "2a", 0.825, 0.2059, 0.4776]], "relaxed_in": "r²SCAN+U (U = 2.3 eV on Co)", "starting_structure": "a measured one from the Crystallography Open Database"}, "values": {"mean_charges_e": {"Na": 0.87, "Co": 1.33, "Ge": 2.41, "O": -1.37}, "mean_basin_volumes_Å3": {"Na": 8.8, "Co": 12.0, "Ge": 8.2, "O": 17.3}}, "ground_state": {"method": "r²SCAN+U", "program": "our DFT code", "energy_above_hull_meV_per_atom": 0, "magnetic_order": "ferromagnetic", "kind_of_order_is_decided_in_this_method": false}, "notes_on_the_results": {"notes": ["The remaining notes are on the crystal's structure and ground state.", "The magnetic order is undecided, since the lowest states are too close to rank with confidence.", "The gap depends on the order: in r²SCAN+U and on the same k-points, another state, with opposed spins and no net moment, has a gap that is 0.16 eV wider."]}, "run_times": {"this_property": ["Our DFT code, r²SCAN+U single point with Bader charges (16 atoms, 192 k-points, spin-polarised): 50 s on 16 vCPUs (AMD EPYC)."]}}